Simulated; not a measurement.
{"formula": "Al(H2PO2)3", "space_group": "C2/c", "property": "relaxed structure and formation energy", "method": {"name": "r²SCAN", "program": "dft", "known_error": "On oxides and halides in our tests, it missed measured formation enthalpies by 0.07 eV per atom and volumes by 1% on average. Its competing phases and elements may have used any of our builds. Put on one zero, their energies agreed within 0.13 meV per atom in nine of ten, but about one magnetic run in fifty ended in another state."}, "notes": ["The hull is built from a list of measured and predicted phases of these elements, in the same method. Most of those were relaxed by a learned potential and then loosely by DFT, which in a few left the potential's cell as it was.", "The formation energy leaves out zero-point energy, which matters with so much hydrogen.", "A label such as H1 counts that element's sites, in the structure's order.", "The formation energy is relative to fcc Al, H₂ molecules, black P (measured enthalpies usually start from red P or else from white P, which lies higher) and O₂ molecules.", "Our list of phases has no other structure of this formula, so none was compared.", "The gap in r²SCAN is typically 20 to 30% too narrow, by our tests."], "values": {"formation_energy_eV_per_atom": -1.467, "energy_above_hull_meV_per_atom": 33, "cohesive_energy_eV_per_atom": 4.27, "band_gap_eV": 6.29, "gap_is_direct": false, "least_direct_gap_eV": 6.44, "density_g_per_cm3": 2.11, "volume_Å3_per_atom": 10.94, "magnetic_order": "none", "dimensions_of_bonding": 3, "is_polar": false, "nearest_neighbours_Å": {"H–P": 1.41, "P–O": 1.51, "Al–O": 1.88}, "neighbours": {"Al": "6 O (2 at 1.88, 2 at 1.89 and 2 at 1.90 Å) [AlO₆ octahedron]", "H1, H2 and H3": "1 P at 1.41 Å", "P1 and P2": "2 H at 1.41 Å and 2 O at 1.51 to 1.52 Å (O–P–O 115 to 116°)", "O1, O2 and O3": "1 P at 1.51 to 1.52 Å and 1 Al at 1.88 to 1.90 Å (P–O–Al 133 to 136°)"}, "lowest_mixture_of_other_formulas": [{"formula": "Al2(HPO3)3", "space_group": "P6_3/m", "share_of_atoms": 0.425, "formation_energy_eV_per_atom": -2.233, "structure_is_from": "the Materials Project"}, {"formula": "PH3", "space_group": "Pnma", "share_of_atoms": 0.3, "formation_energy_eV_per_atom": -0.032, "structure_is_from": "our own calculations"}, {"formula": "Al(H2PO4)3", "space_group": "R3c", "share_of_atoms": 0.275, "formation_energy_eV_per_atom": -1.966, "structure_is_by_analogy": true}], "energy_above_that_mixture_meV_per_atom": 33}, "structure": {"cell": {"a": 12.01, "b": 7.864, "c": 7.872, "beta": 109.64}, "sites": [["Al", "4c", 0.25, 0.25, 0], ["H", "8f", 0.0664, 0.018, 0.6793], ["H", "8f", 0.0872, 0.4914, 0.1711], ["H", "8f", 0.099, 0.291, 0.3772], ["P", "4e", 0, 0.8733, 0.25], ["P", "8f", 0.1687, 0.3968, 0.3093], ["O", "8f", 0.0828, 0.2302, 0.9031], ["O", "8f", 0.2381, 0.4871, 0.9607], ["O", "8f", 0.2416, 0.2837, 0.2321]], "relaxed_in": "r²SCAN", "before_relaxation": {"source": "a calculated one from the Open Quantum Materials Database", "space_group": "C2/c", "cell": {"a": 11.636, "b": 7.706, "c": 7.786, "beta": 108.57}, "sites": [["Al", "4c", 0.25, 0.25, 0], ["H", "8f", 0.0743, 0.008, 0.6863], ["H", "8f", 0.0836, 0.4883, 0.1743], ["H", "8f", 0.0913, 0.2802, 0.3804], ["P", "4e", 0, 0.8816, 0.25], ["P", "8f", 0.1649, 0.3898, 0.3138], ["O", "8f", 0.0775, 0.225, 0.9111], ["O", "8f", 0.2346, 0.493, 0.9688], ["O", "8f", 0.2433, 0.2749, 0.2372]]}}, "notes_on_the_results": {"notes": ["DFT reaches this structure both by itself and after a learned potential has taken the relaxation's first steps. No distortion of lower symmetry was looked for, except any that an order of spins or orbitals brings, so the crystal may be unstable against one.", "Through its 6 O, Al shares corners with 6 P. Through its 2 H and 2 O, each P shares corners with 2 Al.", "No moments survive from a start with parallel spins.", "The band gap is indirect, from a point near k = (0, 0.62, 0) to Γ. The least direct gap lies at Γ. Here k is in the reciprocal axes of the conventional cell."]}, "run_times": {"relaxation_and_ground_state": ["The learned potential PET-MAD, first guess at the structure, which DFT may not use (32 atoms): 22 s on 4 vCPUs (AMD EPYC).", "r²SCAN single point, 3 runs (32 atoms): from 7 s (24 k-points, spin-polarised) to 12 s (120 k-points) on 16 vCPUs (Intel Xeon), summing to 30 s.", "r²SCAN relaxation, 2 runs (32 atoms, 24 k-points, 6 steps): 11 to 13 s each on 16 vCPUs (Intel Xeon).", "r²SCAN single point with band energies, 2 runs (32 atoms, 24 k-points): 12 s (bands at 16 k-points) and 19 s (bands at 63 k-points) on 16 vCPUs (Intel Xeon).", "Together these used 24 vCPU-minutes."]}}